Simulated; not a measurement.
{"formula": "Cu2ZnSiSeS3", "space_group": "Cm", "property": "spontaneous polarisation and its reversal", "method": {"name": "r²SCAN, with a search for a non-polar structure from which the Berry phase could be followed, at 0 K", "program": "The DFT code, with our own scripts for that search", "known_error": "The error of these figures isn't known, since our tests against measurement counted no such run."}, "notes": ["Of four far references that were found, DFT was given only the one that a learned potential, PET-OMat, chose after relaxing each itself. No value here is the potential's.", "The search can miss a real ferroelectric, as in our tests it did NaNO₂, which reverses by turning its groups.", "The remaining notes are on the crystal's structure and ground state.", "r²SCAN puts Cu's and Ag's filled d levels too high, so such a compound's gap is typically 0.6 to 1.1 eV too narrow, and can close."], "caution": "Some of these results are doubtful; see the notes after them.", "structure": {"cell": {"a": 7.52, "b": 7.457, "c": 6.494, "beta": 125}, "sites": [["Cu", "4b", 0, 0.2341, 0], ["Zn", "2a", 0.4942, 0, 0.4802], ["Si", "2a", 0.9834, 0, 0.4815], ["Se", "2a", 0.3543, 0, 0.7406], ["S", "2a", 0.8759, 0, 0.7255], ["S", "4b", 0.3677, 0.2673, 0.2394]], "relaxed_in": "r²SCAN", "starting_structure": "a calculated one from the Open Quantum Materials Database"}, "values": {"spontaneous_polarisation_μC_per_cm2": null, "switching_barrier_upper_bound_meV_per_atom": null, "polar_well_depth_upper_bound_meV_per_atom": null, "ideal_switching_field_upper_bound_MV_per_cm": null}, "ground_state": {"method": "r²SCAN", "program": "dft", "energy_above_hull_meV_per_atom": 10, "magnetic_order": "none"}, "notes_on_the_results": {"notes": ["This run failed a check, so its figures are only in these notes, as calculated, and aren't given as values. The non-polar structure that was found is so distant that, without a firm path to it, it says little of the polar well.", "No polarisation or barrier is given. The reference is a non-polar structure halfway to the reversed crystal, but it has no gap, or one under 0.15 eV, in r²SCAN (whose gaps are usually too narrow). Each atom is taken straight to a nearby place of its kind in the reversed copy, so routes on which a group turns far, and most on which layers slide, aren't tried.", "Relaxed with its symmetry held, the reference has space group P-1, and came out 543 meV per atom above the crystal.", "With its own axes and origin, it has a = 4.886 Å, b = 5.055 Å, c = 7.081 Å, alpha = 105.81°, beta = 104.83° and gamma = 90.89°, with Cu at 1a (0, 0, 0), Cu at 1e (0.5, 0.5, 0), Zn at 1f (0.5, 0, 0.5), Si at 1g (0, 0.5, 0.5), Se at 1b (0, 0, 0.5), S at 1h (0.5, 0.5, 0.5) and S at 2i (0.1092, 0.6135, 0.8464).", "The reference lies so high that it says little of how firmly the crystal is polar, and no depth is given for the polar well.", "The search found only far references, which take a large shear, or a shift of over 1.2 Å for some atom or 0.56 Å as a root mean square. A real crystal may well not switch by so long a route."]}, "run_times": {"this_property": ["The learned potential PET-OMat, screening of polarisation-switching paths (8 atoms, 4 paths): 22 s on 4 vCPUs (AMD EPYC).", "r²SCAN relaxation, 2 runs (8 atoms): 13 s (72 k-points, 15 steps) and 24 s (280 k-points, 7 steps) on 16 vCPUs (AMD EPYC).", "r²SCAN single point (8 atoms, 630 k-points): 17 s on 16 vCPUs (AMD EPYC).", "Together these used 16 vCPU-minutes."]}}